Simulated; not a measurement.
{"formula": "LaMoN3", "space_group": "P4mm", "property": "orbital make-up of the electronic states", "method": {"name": "r²SCAN, with Löwdin's projections of the states", "program": "our DFT code", "known_error": "In our tests on 61 crystals, our DFT code and VASP agreed within 0.05 eV on a centre and 1 point on a share nine times in ten, but another choice of orbitals often changes a share by 10 to 60% of itself, and typically moves a centre by 0.1 eV, or by 0.3 for an early metal's d and 0.7 for a metal's p."}, "notes": ["Our DFT code projects the states on free atoms' orbitals, made orthogonal by Löwdin's method, and our own script averages over energy, so counts and shares are approximate.", "A shell's centre is the mean energy of the middle 80% of its filled states, over all its element's atoms, and its marks are the means around their 10% and 90% points. Its count includes its share of the bonds, so a formally empty shell has one too.", "What a shell has below the lowest energy that is counted, as in the 2s bands of N, O and F, is left out, so its count can be short.", "Energies are from the Fermi level, and states are counted down to −12 eV. A shell may have gaps between its marks, so its centre is a mean and needn't be a level. Weight in a distant band can pull a mark far out, and the centre too.", "Densities of states are of both spins, and are converged to about 5%, except beside narrow peaks and in dips. Those at the Fermi level are averaged over about 0.1 eV, so beside a steep edge they take in its tail.", "The rest of the states lies in shells that aren't named, such as most elements' outer s, or in no orbital, as between the atoms. Most metals' empty p shells aren't projected on, so their neighbours' counts and shares take in part of that weight.", "The d shell of La is wide enough to take in part of the neighbours' states, so its weight in the filled states and at the Fermi level can be too high.", "The f shell of La is empty in the free atom, so its count is mixed in from other states, and its weight in the filled states and at the Fermi level depends much on the projection."], "structure": {"cell": {"a": 3.88, "c": 4.55}, "sites": [["La", "1a", 0, 0, 0], ["Mo", "1b", 0.5, 0.5, 0.4558], ["N", "1b", 0.5, 0.5, 0.8427], ["N", "2c", 0.5, 0, 0.3453]], "relaxed_in": "r²SCAN", "starting_structure": "a calculated one from the Materials Project"}, "values": {"filled_shells": {"La 5d": {"electrons_per_atom": 1.3, "centre_eV": -3.31, "lower_mark_eV": -5.2, "upper_mark_eV": -1.1}, "La 4f": {"electrons_per_atom": 0.2, "centre_eV": -2.05, "lower_mark_eV": -4.4, "upper_mark_eV": -0.6}, "Mo 4d": {"electrons_per_atom": 3.7, "centre_eV": -4.47, "lower_mark_eV": -5.5, "upper_mark_eV": -2.3}, "N 2p": {"electrons_per_atom": 3.9, "centre_eV": -2.98, "lower_mark_eV": -5.3, "upper_mark_eV": -0.8}}, "states_at_the_fermi_level_per_eV_per_atom": 0.099, "mean_states_per_eV_per_atom_in_ranges_from_the_fermi_level": {"−1.5 to 0 eV": 0.44, "−0.3 to 0 eV": 0.13, "0 to 0.3 eV": 0.045, "0 to 1.5 eV": 0.06}, "shares_at_the_fermi_level_percent": {"N 2p": 73, "Mo 4d": 13, "La 5d": 7, "La 4f": 6, "the rest": 1}, "states_at_the_fermi_level_per_eV_per_atom_of_its_element": {"La 5d": 0.034, "La 4f": 0.028, "Mo 4d": 0.064, "N 2p": 0.12}}, "ground_state": {"method": "r²SCAN", "program": "our DFT code", "energy_above_hull_meV_per_atom": 20, "magnetic_order": "none"}, "notes_on_the_results": {"notes": ["Within 1.5 eV of the Fermi level the density of states, per eV and atom and averaged over about 0.1 eV, is highest (0.77) at −0.70 eV. Within 1.5 eV of the Fermi level it is lowest (0.032) at +0.25 eV.", "The remaining notes are on the crystal's structure and ground state.", "The crystal lies 20 meV per atom above another structure of this formula, one from the Materials Project in space group C2/c."]}, "run_times": {"this_property": ["Our DFT code, r²SCAN single point with density of states (5 atoms, 648 k-points, 4,335-point k-mesh for the density of states): 26 s on 4 vCPUs (AMD EPYC)."]}}